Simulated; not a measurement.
{"formula": "C14H19N3", "space_group": "P2_1", "property": "effective masses", "method": {"name": "r²SCAN+rVV10 without spin–orbit coupling or phonons, as the bare bands' conductivity masses, averaged over each edge's carriers at 300 K", "program": "The DFT code and BoltzTraP2 26.3.1"}, "notes": ["A carrier's mass is the harmonic mean over directions.", "The distance to the next band is the least at one k-point, among the states within 0.1 eV of the edge.", "A density-of-states mass gives the effective density of states at 300 K, and can lie under the conductivity mass where a band isn't parabolic.", "Values are capped at 50 mₑ. A heavier mass is only rough, and the interpolation's noise can make it far too light.", "Coordinates of k are in the reciprocal axes of the conventional cell.", "The remaining notes are on the crystal's structure and ground state.", "In a crystal of molecules, the gap in r²SCAN+rVV10 was typically 35 to 45% narrower than by G₀W₀ in our tests."], "caution": "Some of these results are doubtful; see the notes after them.", "values": {"electron_mass_mₑ": 2.9, "electron_masses_by_direction_mₑ": {"along b": 1.3, "along a": 3.7, "normal to the ab plane": "over 50"}, "electron_density_of_states_mass_mₑ": 3.5, "effective_density_of_conduction_states_at_300_K_per_cm3": 1.6e+20, "conduction_bottom_at": "Γ", "distance_to_the_next_conduction_band_eV": 0.19, "hole_mass_mₑ": 7.3, "hole_masses_by_direction_mₑ": {"along b": 4.3, "along a": 5.5, "normal to the ab plane": "over 50"}, "hole_density_of_states_mass_mₑ": 5.4, "effective_density_of_valence_states_at_300_K_per_cm3": 3.2e+20, "valence_top_at": "zone-boundary point k = (0.5, 0, −0.5)", "distance_to_the_next_valence_band_eV": 0.07}, "structure": {"cell": {"a": 7.721, "b": 5.772, "c": 13.718, "beta": 94.95}, "sites": [["C", "2a", 0.0046, 0, 0.236], ["C", "2a", 0.133, 0.5588, 0.0498], ["C", "2a", 0.1349, 0.3969, 0.2641], ["C", "2a", 0.1487, 0.5481, 0.4364], ["C", "2a", 0.1761, 0.7911, 0.7874], ["C", "2a", 0.1979, 0.5307, 0.5361], ["C", "2a", 0.1993, 0.3799, 0.3714], ["C", "2a", 0.2602, 0.5845, 0.8067], ["C", "2a", 0.2785, 0.3663, 0.1936], ["C", "2a", 0.2972, 0.3434, 0.5719], ["C", "2a", 0.3015, 0.1946, 0.4081], ["C", "2a", 0.3184, 0.2309, 0.0304], ["C", "2a", 0.3493, 0.1757, 0.5078], ["C", "2a", 0.4144, 0.5585, 0.211], ["H", "2a", 0.0451, 0.6407, 0.0975], ["H", "2a", 0.0683, 0.6924, 0.4091], ["H", "2a", 0.0587, 0.5212, 0.9803], ["H", "2a", 0.0746, 0.5662, 0.2517], ["H", "2a", 0.1256, 0.9106, 0.2541], ["H", "2a", 0.1582, 0.6632, 0.5856], ["H", "2a", 0.2152, 0.9707, 0.7907], ["H", "2a", 0.2345, 0.6852, 0.0345], ["H", "2a", 0.2523, 0.2107, 0.9573], ["H", "2a", 0.3323, 0.3286, 0.6498], ["H", "2a", 0.3428, 0.2002, 0.2111], ["H", "2a", 0.3454, 0.0624, 0.3596], ["H", "2a", 0.3526, 0.0588, 0.0593], ["H", "2a", 0.3535, 0.7298, 0.2075], ["H", "2a", 0.3949, 0.5563, 0.8317], ["H", "2a", 0.4279, 0.0298, 0.5348], ["H", "2a", 0.4405, 0.327, 0.0226], ["H", "2a", 0.4865, 0.5399, 0.2825], ["H", "2a", 0.5073, 0.5534, 0.1554], ["N", "2a", 0.0069, 0.7331, 0.7598], ["N", "2a", 0.1462, 0.4028, 0.792], ["N", "2a", 0.2027, 0.3445, 0.0929]], "relaxed_in": "r²SCAN+rVV10", "starting_structure": "a measured one from the Crystallography Open Database"}, "ground_state": {"method": "r²SCAN+rVV10", "program": "dft", "energy_above_hull_meV_per_atom": 158, "magnetic_order": "none"}, "notes_on_the_results": {"notes": ["Electrons, whose edge lies at Γ: 1.32 mₑ along b, 3.66 along a and 9100 normal to the ab plane, with a harmonic mean of 2.91. Their density-of-states mass, with all bands and valleys, is 3.48 mₑ. At the edge's own wavevector, the next band lies 0.42 eV higher. Among the states within 0.1 eV of the edge, that vertical distance falls to about 0.19 eV.", "Holes, whose edge lies at the zone-boundary point k = (0.5, 0, −0.5): 4.33 mₑ along b, 5.50 along a and 7300 normal to the ab plane, with a harmonic mean of 7.27. Their density-of-states mass, with all bands and valleys, is 5.41 mₑ. At the edge's own wavevector, the next band lies 0.19 eV lower. Among the states within 0.1 eV of the edge, that vertical distance falls to about 0.07 eV.", "The remaining notes are on the crystal's structure and ground state.", "Its volume ends 6% smaller than in the measured structure from which it began. The calculation leaves out thermal and zero-point expansion."], "on_the_method": {"known_error": "We have no test on crystals of molecules or on bands as narrow as its holes', whose masses depend strongly on the functional, and whose real carriers often hop as small polarons."}}, "run_times": {"this_property": ["r²SCAN+rVV10 single point with band energies, 5 runs (72 atoms, 18 k-points): from 22 s (bands at 32 k-points) to 2.8 min (bands at 320 k-points) on 16 vCPUs, summing to 7.8 min.", "BoltzTraP2, band interpolation and Boltzmann transport (72 atoms, 5 bands, 301 irreducible k-points): 5 s on 4 vCPUs (AMD EPYC).", "Together these used 2.1 vCPU-hours."]}}